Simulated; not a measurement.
{"formula": "Sr2InAlTe5", "space_group": "Cmc2_1", "property": "Bader charges", "method": {"name": "r²SCAN+rVV10, with Bader's analysis of the density", "program": "our DFT code", "known_error": "In our tests on over 100 crystals, our DFT code's and VASP's mean charges of an element differed by 0.01 e in the median, and by about 0.3 e at most, in perchlorates, where our DFT code's match a calculation with all the electrons."}, "notes": ["Sites are numbered by element in the order of the structure's list, and are given only where an element's atoms differ by 0.05 e or more.", "A Bader charge is not an oxidation state: in a salt it's usually smaller, and in an alloy it also counts how the atoms share the space.", "Our own script averages the atoms' charges, and gives any maximum of the density on a bond between two like atoms of a non-metal or metalloid to those atoms.", "The values leave out spin–orbit coupling.", "The remaining notes are on the crystal's structure and ground state.", "Without spin–orbit coupling, a narrow gap in r²SCAN+rVV10 of a compound of Sb, Te, Hg or Tl can be too wide as well as too narrow.", "With spin–orbit coupling a gap in r²SCAN+rVV10 is usually too narrow, so it needn't be nearer the real one than the gap without."], "structure": {"cell": {"a": 4.3, "b": 20.609, "c": 13.324}, "sites": [["Sr", "4a", 0, 0.1119, 0], ["Sr", "4a", 0, 0.1174, 0.3791], ["In", "4a", 0, 0.2274, 0.6523], ["Al", "4a", 0, 0.4336, 0.23], ["Te", "4a", 0, 0.044, 0.6198], ["Te", "4a", 0, 0.28, 1.0017], ["Te", "4a", 0, 0.3132, 0.2994], ["Te", "4a", 0, 0.3616, 0.6863], ["Te", "4a", 0, 0.4946, 0.3986]], "relaxed_in": "r²SCAN+rVV10", "starting_structure": "a calculated one from the Alexandria database"}, "values": {"mean_charges_e": {"Sr": 1.49, "In": 0.91, "Al": 1.99, "Te": -1.18}, "charges_of_unlike_sites_e": {"Te1": -1.36, "Te2": -0.96, "Te3": -1.06, "Te4": -1.11, "Te5": -1.4}, "mean_basin_volumes_Å3": {"Sr": 20.8, "In": 20.9, "Al": 8.3, "Te": 44.9}}, "ground_state": {"method": "r²SCAN+rVV10", "program": "our DFT code", "energy_above_hull_meV_per_atom": 42, "magnetic_order": "none"}, "run_times": {"this_property": ["Our DFT code, r²SCAN+rVV10 single point with Bader charges (18 atoms, 81 k-points): 32 s on 16 vCPUs (AMD EPYC)."]}}